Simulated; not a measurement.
{"formula": "Ti2Ni2Ir2ZnAl", "space_group": "P-4m2", "property": "surface energy and work function", "of": {"face": "(0 0 1)", "termination": "half a plane of TiZn, with NiIr at 1.72 Å beneath it as cut"}, "method": {"name": "r²SCAN on a slab", "program": "dft", "known_error": "In our r²SCAN tests, work functions were 0.2 eV too low on average and up to 0.7 (37 faces of 16 crystals), and five elements' mean surface energies within 21% of measurement; compounds' are untested."}, "notes": ["The slab has no spin, so any moment that Ni would take up at the face is left out.", "The surface stress is rough: in our test on one face of a metal, it went from 0.8 to 1.9 N/m with the mesh and the thickness.", "The cut leaves half of one plane on each side, and a face that ends in a whole plane can have very different values.", "The slab is bare and stoichiometric. A learned potential (PET-OMat) chose its cut and starting positions, from which r²SCAN relaxed it. A reconstruction may have been missed, and no other thickness was tried.", "The values leave out spin–orbit coupling."], "caution": "The crystal's structure or ground state is in some doubt; see the notes after the results.", "structure": {"cell": {"a": 3.962, "c": 6.818}, "sites": [["Ti", "1a", 0, 0, 0], ["Ti", "1c", 0.5, 0.5, 0.5], ["Ni", "2g", 0, 0.5, 0.2488], ["Ir", "2g", 0, 0.5, 0.7437], ["Zn", "1b", 0.5, 0.5, 0], ["Al", "1d", 0, 0, 0.5]], "relaxed_in": "r²SCAN", "starting_structure": "a calculated one from the Open Quantum Materials Database", "slab": {"atoms": 32, "thickness_A": 13.6, "surface_cell": {"a": 5.6, "b": 5.6, "gamma": 90.0}}}, "values": {"surface_energy_J_per_m2": 2.5, "work_function_eV": 3.58, "tensile_surface_stress_averaged_over_directions_N_per_m": 0.6, "outer_atoms_move_out_from_slab_middle_A": {"Ti": -0.41, "Zn": -0.26}}, "ground_state": {"method": "r²SCAN", "program": "dft", "energy_above_hull_meV_per_atom": 11, "magnetic_order": "none"}, "notes_on_the_results": {"notes": ["The cut breaks 12.7 Ir–Zn (2.64 Å), 12.7 Ni–Zn (2.61 Å), 12.7 Ti–Ir (2.64 Å), 12.7 Ti–Ni (2.61 Å) and 12.7 Ti–Zn (2.80 Å) bonds per nm², for the two new faces together.", "Another cut of this face gives 2.39 J/m², as the mean of its two sides.", "The remaining notes are on the crystal's structure and ground state.", "The crystal's relaxation moved far from the starting structure."]}, "run_times": {"this_property": ["The learned potential PET-OMat, first guess at the structure, which DFT may not use (8 atoms): 9 s on 4 vCPUs (AMD EPYC).", "The learned potential PET-OMat, screening and relaxations of candidate slabs, 3 runs (at most 112 atoms): from 21 s (1 face) to 2.8 min (13 faces) on 16 vCPUs (AMD EPYC), summing to 3.9 min.", "r²SCAN relaxation in a fixed cell, 4 runs (cell with vacuum): from 21 s (16 atoms, 100 k-points, 5 steps) to 1.8 min (32 atoms, 49 k-points, 5 steps) on 16 vCPUs, summing to 4.2 min.", "r²SCAN single point, 5 runs: from 27 s (16 atoms, 196 k-points, cell with vacuum) to 1.8 min (16 atoms, 10×10×10 k-mesh) on 16 vCPUs, summing to 5.6 min.", "r²SCAN single point, 3 runs (8 atoms): from 36 s (1,960 k-points) to 2.7 min (2,100 k-points) on 4 vCPUs, summing to 5.0 min.", "Together these used 4.0 vCPU-hours.", "These runs were for 4 cuts of its faces together."]}}